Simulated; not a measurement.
{"formula": "Mg2CdZn2Se5", "space_group": "Imm2", "property": "effective masses", "method": {"name": "r²SCAN+rVV10 without spin–orbit coupling or phonons, as the bare bands' conductivity masses, averaged over each edge's carriers at 300 K", "program": "The DFT code and BoltzTraP2 26.3.1", "known_error": "In our tests against HSE06 with spin–orbit coupling, r²SCAN's mean masses were 8% off for the electrons of 12 semiconductors and 13% off for the holes of nine, which were mostly too light."}, "notes": ["A carrier's mass is the harmonic mean over directions.", "The distance to the next band is the least at one k-point, among the states within 0.1 eV of the edge.", "Coordinates of k are in the reciprocal axes of the conventional cell.", "The remaining notes are on the crystal's structure and ground state.", "The gap in r²SCAN+rVV10 is typically 20 to 30% too narrow, by our tests."], "caution": "Some of these results are doubtful; see the notes after them.", "values": {"electron_mass_mₑ": 0.17, "electron_masses_by_direction_mₑ": {"along a": 0.16, "along b": 0.18, "along c": 0.18}, "electron_density_of_states_mass_mₑ": 0.16, "effective_density_of_conduction_states_at_300_K_per_cm3": 1.7e+18, "conduction_bottom_at": "Γ", "distance_to_the_next_conduction_band_eV": 1.53, "hole_mass_mₑ": 0.6, "hole_masses_by_direction_mₑ": {"along a": 0.25, "along c": 1.1, "along b": 49}, "hole_density_of_states_mass_mₑ": 1.4, "effective_density_of_valence_states_at_300_K_per_cm3": 3.9e+19, "valence_top_at": "zone-boundary point k = (0, 1, 0)", "distance_to_the_next_valence_band_eV": 0.1}, "structure": {"cell": {"a": 4.117, "b": 20.597, "c": 5.889}, "sites": [["Mg", "4d", 0, 0.2003, 0], ["Cd", "2a", 0, 0, 0.0048], ["Zn", "4d", 0, 0.4004, 0.0012], ["Se", "2b", 0, 0.5, 0.2264], ["Se", "4d", 0, 0.1029, 0.2706], ["Se", "4d", 0, 0.3035, 0.2442]], "relaxed_in": "r²SCAN+rVV10", "starting_structure": "a calculated one, made by putting other elements into a structure from the Materials Project or the Crystallography Open Database and relaxing it with the learned potential PET-OMat"}, "ground_state": {"method": "r²SCAN+rVV10", "program": "dft", "energy_above_hull_meV_per_atom": 21, "magnetic_order": "none"}, "notes_on_the_results": {"notes": ["With spin–orbit coupling the valence top is at Γ, so the holes' masses may differ from these."]}, "run_times": {"this_property": ["r²SCAN+rVV10 single point with band energies (10 atoms, 40 k-points, bands at 48 k-points): 30 s on 4 vCPUs (AMD EPYC).", "r²SCAN+rVV10 single point with band energies, 5 runs (10 atoms, 40 k-points): from 24 s (bands at 78 k-points) to 71 s (bands at 320 k-points) on 16 vCPUs, summing to 3.9 min.", "BoltzTraP2, band interpolation and Boltzmann transport (10 atoms, 4 bands, 413 irreducible k-points): 22 s on 4 vCPUs (AMD EPYC).", "Together these used 65 vCPU-minutes."]}}